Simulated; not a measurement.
{"material": "amorphous SiO₂/largely crystalline HfO₂ with an oxide layer of 75% V and 25% Ta", "family": "dipole layers between amorphous silica and largely crystalline hafnia", "design": {"dopant": "Ta", "codopant": "V", "share": 75}, "added_cations_1e14_per_cm2": {"Ta": 1.81, "V": 5.44}, "method": "Learned potentials made this structure. NEP89 quenched the two films, and PET-MAD relaxed them, and then, with every mass set to 25 u, melted the middle of the stack at 5000 K, held it at 3200 K for 4.5 ps, cooled it to 1400 K in 9 ps and then to 100 K, and relaxed it. r²SCAN at 500 eV (PAW, Γ point, dipole correction) then relaxed it for up to 12 steps, towards 0.12 eV/Å. Atoms tagged 0 stayed where the potentials put them, and those tagged 2 moved as one body. The undoped stacks' and crystalline oxides' values were calculated beforehand in the DFT code, with the same PAW files. A threshold shift is the vacuum step of a blank, which is the same stack with a layer of HfO₂, less this stack's.", "check_against_measurements": "This method missed its check: for six elements, differences between mean shifts were 0.32 V off, where 0.25 was allowed and predicting no change gives 0.44. That supports a large change's direction, and not its size. The other quantities are unchecked. No measured shift was compared for V.", "limits": "There is no silicon channel, gate metal or fixed charge, and the layer was put at the interface by hand. The potentials have no explicit long-range electrostatics. PET-MAD's energies favour large dipoles more than r²SCAN's do, so it probably exaggerates differences between layers. The slab's free faces can set its gap. The melt's height is fixed by an assumed volume for each oxide, which the added thickness mostly repeats.", "note": "This is one small glass. Its step scatters from glass to glass by 0.6 to 1.2 V, depending on the layer, so only the mean of many is a prediction. A state's shares are as the DFT code divides it among the atoms, and another division would give other shares.", "zero_of_the_shifts": "The blank only adds HfO₂ to HfO₂, which should shift nothing, yet its vacuum step lies 0.26 ± 0.05 V from that of the stack with no layer, for an unknown cause. So the zero of these shifts is unsure by about that much, and those from the blank were mostly more negative than the measured ones.", "threshold_shift_of_all_cells_V": {"mean": -0.383, "standard_error": 0.068, "cells": 124, "mean_from_the_stack_with_no_layer": -0.123}, "r2SCAN": {"vacuum_step_hafnia_less_silica_eV": -1.918, "slab_gap_eV": 2.756, "highest_filled_state_shares": {"O": 0.95, "Si": 0.0, "Hf": 0.04, "Ta": 0.0, "V": 0.0}, "lowest_empty_state_shares": {"O": 0.27, "Si": 0.0, "Hf": 0.03, "Ta": 0.05, "V": 0.65}, "threshold_shift_V": 1.034, "largest_force_left_eV_per_angstrom": 0.119, "dopants": {"Ta": {"effective_coordination_number": 5.69, "oxygen_bond_angstrom": 1.986, "share_of_its_oxygens_on_Si": 0.0, "share_of_its_oxygens_on_Hf": 0.75}, "V": {"effective_coordination_number": 3.51, "oxygen_bond_angstrom": 1.702, "share_of_its_oxygens_on_Si": 0.09, "share_of_its_oxygens_on_Hf": 0.57}}, "Si_O_Si_bridges": 47, "oxygens_on_one_Si": 2, "O_O_bonds": 0}, "structure_from_the_learned_potentials": {"cell_angstrom": [10.5, 10.5, 30.0], "elements": "O Si O O O O Si O O O Si O O Si O O Si Si Si O O Si O O O Si Si O Si O O O Si O O Si Si O O Si O Si O Si O O O O Si Si O O Si O O Si O O Si O O O O O O O Si O O O Si O O O Hf O O O O O Hf O O Hf O O Hf O O O Hf O O O Hf O O O Hf O Hf O O O O O O O O O O O Hf O O Hf Hf Hf O O Hf O O Hf Hf Hf Hf Hf Hf Hf O O O Hf Hf Hf O O O O O O Hf O Ta O O Ta O O O O O O O O O O V O O O O O V V O V V V O O", "tags": "0100100010110011011101001011001101001001100010000001001000010111011011111122122211121122122121122121112221121222221121222221212221111111211112121111111111111111111111111111", "positions_angstrom": [[7.891, 5.193, 6.381], [9.308, 1.819, 10.458], [6.822, 0.282, 8.111], [1.609, 0.13, 8.061], [1.958, 1.411, 10.28], [0.536, 1.276, 5.94], [8.693, 3.921, 7.045], [8.406, 7.182, 8.082], [3.478, 9.045, 11.944], [0.491, 7.145, 7.974], [8.882, 4.697, 10.149], [7.795, 1.751, 9.924], [2.058, 3.404, 5.431], [9.74, 7.282, 9.021], [9.755, 6.091, 10.156], [7.022, 8.85, 9.969], [4.563, 2.6, 8.32], [2.262, 8.097, 11.499], [3.73, 4.05, 10.823], [7.375, 5.052, 10.593], [5.439, 8.671, 7.814], [9.853, 9.362, 11.208], [3.94, 5.146, 5.292], [1.858, 6.798, 5.702], [2.96, 5.103, 9.876], [4.308, 0.776, 5.991], [6.017, 5.862, 10.935], [0.846, 8.897, 11.662], [6.03, 9.64, 8.964], [7.02, 7.79, 5.908], [6.015, 9.688, 12.228], [4.009, 1.043, 12.029], [7.302, 1.797, 8.377], [9.779, 8.749, 9.7], [4.41, 7.724, 5.546], [0.564, 7.515, 6.378], [7.038, 8.591, 11.581], [9.622, 7.086, 5.75], [4.414, 2.258, 5.242], [2.576, 1.754, 11.746], [9.67, 0.494, 11.34], [1.221, 1.483, 8.864], [6.127, 2.892, 8.417], [3.434, 6.524, 6.028], [4.996, 4.756, 11.554], [3.928, 3.719, 7.365], [5.436, 10.142, 5.634], [4.317, 1.161, 7.582], [8.194, 6.815, 6.502], [3.628, 3.622, 5.776], [8.135, 2.38, 7.093], [2.226, 6.891, 12.615], [0.884, 2.815, 6.36], [3.536, 6.479, 7.638], [10.141, 1.579, 9.097], [1.424, 10.497, 6.439], [8.848, 4.271, 8.606], [2.868, 0.084, 5.703], [5.616, 8.594, 6.197], [9.496, 3.387, 10.966], [0.703, 9.109, 6.121], [6.468, 7.099, 11.886], [2.77, 3.357, 11.918], [4.846, 10.201, 9.927], [10.112, 3.799, 6.272], [4.096, 2.799, 9.838], [3.572, 6.469, 9.252], [1.507, 2.741, 7.876], [5.154, 6.514, 9.698], [1.574, 6.429, 18.999], [4.602, 10.128, 11.542], [2.65, 7.61, 9.987], [1.47, 7.779, 15.571], [9.987, 8.738, 20.55], [10.086, 0.642, 23.228], [8.339, 10.026, 22.942], [10.074, 0.882, 21.074], [6.587, 9.704, 24.753], [8.337, 7.303, 22.749], [8.334, 2.053, 22.742], [8.017, 7.314, 17.173], [0.147, 9.716, 14.405], [8.233, 0.898, 19.165], [4.836, 8.557, 24.33], [10.103, 6.333, 21.124], [9.563, 2.664, 16.64], [1.335, 8.558, 24.334], [1.335, 4.78, 22.944], [4.697, 3.544, 18.945], [4.835, 10.027, 22.939], [8.335, 3.304, 24.328], [6.604, 3.411, 20.74], [8.336, 4.778, 22.942], [2.847, 0.919, 17.897], [8.397, 7.398, 20.621], [3.087, 2.011, 24.698], [3.09, 7.263, 24.706], [4.855, 6.15, 19.289], [6.586, 5.892, 23.233], [3.156, 3.504, 21.019], [9.954, 10.233, 19.173], [1.491, 9.364, 19.141], [4.833, 4.779, 22.943], [6.582, 7.264, 24.701], [6.585, 2.012, 24.696], [0.502, 1.476, 18.884], [1.823, 3.534, 18.985], [4.832, 7.304, 22.746], [3.03, 0.891, 20.896], [4.833, 2.053, 22.742], [10.082, 2.01, 24.701], [1.335, 10.028, 22.941], [3.085, 0.642, 23.227], [1.332, 7.306, 22.752], [10.233, 7.365, 17.202], [8.442, 2.355, 20.614], [8.337, 8.556, 24.332], [4.858, 7.582, 20.682], [3.084, 9.704, 24.754], [1.332, 2.055, 22.744], [4.834, 3.304, 24.328], [10.087, 9.703, 24.757], [10.083, 7.261, 24.71], [1.254, 7.613, 20.63], [10.085, 5.894, 23.236], [1.212, 2.471, 17.279], [1.334, 3.306, 24.33], [6.587, 0.641, 23.226], [3.084, 5.894, 23.235], [6.606, 10.158, 19.479], [0.338, 4.632, 17.403], [3.029, 6.207, 21.122], [6.54, 0.866, 21.125], [6.517, 4.886, 19.308], [4.843, 2.353, 20.7], [3.119, 4.978, 19.505], [6.585, 4.452, 24.756], [6.647, 8.664, 20.818], [7.996, 6.292, 18.956], [10.045, 3.477, 20.829], [6.63, 6.118, 21.102], [10.085, 4.451, 24.758], [1.186, 2.467, 20.63], [3.084, 4.452, 24.758], [1.337, 6.263, 16.982], [8.613, 8.569, 15.665], [3.109, 3.144, 16.723], [3.21, 10.153, 19.416], [1.466, 5.329, 15.203], [5.378, 1.789, 16.56], [3.231, 5.961, 17.249], [8.587, 8.756, 12.047], [8.458, 5.365, 16.388], [6.082, 7.498, 16.831], [3.11, 8.705, 20.87], [4.871, 5.874, 15.046], [4.779, 9.05, 19.07], [8.223, 3.676, 18.767], [5.013, 6.084, 16.6], [10.312, 10.046, 17.077], [1.483, 1.243, 12.783], [1.266, 1.564, 15.506], [10.238, 6.737, 13.74], [9.545, 1.767, 13.983], [4.248, 2.204, 17.573], [1.268, 6.663, 14.107], [6.024, 4.868, 17.259], [9.119, 4.105, 17.3], [0.416, 1.0, 14.145], [10.253, 8.896, 15.878], [4.977, 1.007, 19.141], [8.149, 8.881, 18.661]]}, "structure_after_r2SCAN": {"cell_angstrom": [10.5, 10.5, 30.0], "elements": "O Si O O O O Si O O O Si O O Si O O Si Si Si O O Si O O O Si Si O Si O O O Si O O Si Si O O Si O Si O Si O O O O Si Si O O Si O O Si O O Si O O O O O O O Si O O O Si O O O Hf O O O O O Hf O O Hf O O Hf O O O Hf O O O Hf O O O Hf O Hf O O O O O O O O O O O Hf O O Hf Hf Hf O O Hf O O Hf Hf Hf Hf Hf Hf Hf O O O Hf Hf Hf O O O O O O Hf O Ta O O Ta O O O O O O O O O O V O O O O O V V O V V V O O", "tags": "0100100010110011011101001011001101001001100010000001001000010111011011111122122211121122122121122121112221121222221121222221212221111111211112121111111111111111111111111111", "positions_angstrom": [[7.891, 5.193, 6.381], [9.306, 1.839, 10.454], [6.822, 0.282, 8.111], [1.609, 0.13, 8.061], [1.927, 1.413, 10.305], [0.536, 1.276, 5.94], [8.693, 3.921, 7.045], [8.406, 7.182, 8.082], [3.485, 9.068, 11.96], [0.491, 7.145, 7.974], [8.869, 4.709, 10.144], [7.793, 1.758, 9.923], [2.058, 3.404, 5.431], [9.74, 7.282, 9.021], [9.748, 6.1, 10.16], [7.026, 8.854, 9.967], [4.563, 2.6, 8.32], [2.252, 8.135, 11.53], [3.725, 4.059, 10.818], [7.356, 5.065, 10.568], [5.439, 8.671, 7.814], [9.851, 9.388, 11.195], [3.94, 5.146, 5.292], [1.858, 6.798, 5.702], [2.947, 5.108, 9.874], [4.308, 0.776, 5.991], [6.009, 5.881, 10.931], [0.848, 8.958, 11.666], [6.03, 9.64, 8.964], [7.02, 7.79, 5.908], [6.024, 9.711, 12.226], [4.019, 1.068, 12.006], [7.302, 1.797, 8.377], [9.783, 8.753, 9.698], [4.41, 7.724, 5.546], [0.564, 7.515, 6.378], [7.04, 8.607, 11.579], [9.622, 7.086, 5.75], [4.414, 2.258, 5.242], [2.574, 1.766, 11.758], [9.672, 0.518, 11.344], [1.221, 1.483, 8.864], [6.127, 2.892, 8.417], [3.434, 6.524, 6.028], [4.982, 4.778, 11.555], [3.928, 3.719, 7.365], [5.436, 10.142, 5.634], [4.317, 1.161, 7.582], [8.194, 6.815, 6.502], [3.628, 3.622, 5.776], [8.135, 2.38, 7.093], [2.152, 6.99, 12.715], [0.884, 2.815, 6.36], [3.536, 6.479, 7.638], [10.139, 1.587, 9.096], [1.424, 10.497, 6.439], [8.848, 4.271, 8.606], [2.868, 0.084, 5.703], [5.616, 8.594, 6.197], [9.487, 3.404, 10.963], [0.703, 9.109, 6.121], [6.472, 7.113, 11.886], [2.757, 3.372, 11.91], [4.845, 10.197, 9.926], [10.112, 3.799, 6.272], [4.09, 2.808, 9.836], [3.553, 6.48, 9.255], [1.507, 2.741, 7.876], [5.133, 6.538, 9.708], [1.375, 6.533, 19.092], [4.61, 10.146, 11.542], [2.631, 7.604, 10.031], [1.315, 7.926, 15.687], [9.741, 8.82, 20.65], [9.845, 0.736, 23.358], [8.097, 10.119, 23.071], [9.839, 0.972, 21.202], [6.345, 9.797, 24.883], [8.096, 7.396, 22.879], [8.093, 2.146, 22.872], [7.81, 7.435, 17.275], [-0.023, 9.876, 14.527], [7.996, 0.992, 19.309], [4.594, 8.65, 24.46], [9.873, 6.424, 21.241], [9.365, 2.763, 16.738], [1.094, 8.652, 24.464], [1.094, 4.873, 23.074], [4.456, 3.618, 19.081], [4.594, 10.12, 23.068], [8.094, 3.397, 24.458], [6.374, 3.498, 20.848], [8.095, 4.871, 23.072], [2.603, 1.017, 18.036], [8.167, 7.482, 20.751], [2.846, 2.104, 24.827], [2.849, 7.356, 24.836], [4.617, 6.225, 19.414], [6.344, 5.985, 23.362], [2.925, 3.598, 21.159], [9.712, 10.321, 19.283], [1.254, 9.445, 19.283], [4.592, 4.872, 23.072], [6.341, 7.357, 24.831], [6.344, 2.105, 24.825], [0.26, 1.564, 19.011], [1.593, 3.611, 19.105], [4.591, 7.397, 22.876], [2.791, 0.974, 21.037], [4.592, 2.146, 22.872], [9.841, 2.103, 24.83], [1.094, 10.121, 23.071], [2.844, 0.736, 23.356], [1.091, 7.399, 22.881], [10.028, 7.465, 17.275], [8.216, 2.45, 20.75], [8.096, 8.649, 24.462], [4.63, 7.659, 20.804], [2.843, 9.798, 24.884], [1.091, 2.148, 22.874], [4.593, 3.397, 24.457], [9.846, 9.796, 24.887], [9.842, 7.354, 24.84], [1.018, 7.693, 20.742], [9.844, 5.987, 23.365], [1.014, 2.523, 17.399], [1.093, 3.399, 24.46], [6.346, 0.734, 23.356], [2.843, 5.987, 23.364], [6.37, 10.251, 19.604], [0.137, 4.743, 17.506], [2.782, 6.296, 21.244], [6.294, 0.952, 21.252], [6.3, 4.975, 19.421], [4.608, 2.443, 20.832], [2.881, 5.054, 19.633], [6.344, 4.545, 24.885], [6.422, 8.752, 20.929], [7.75, 6.409, 19.07], [9.819, 3.565, 20.982], [6.389, 6.206, 21.223], [9.844, 4.544, 24.888], [0.944, 2.55, 20.759], [2.842, 4.545, 24.887], [1.142, 6.37, 17.058], [8.428, 8.694, 15.775], [2.906, 3.225, 16.84], [2.973, 10.228, 19.567], [1.216, 5.491, 15.274], [5.182, 1.839, 16.74], [3.034, 6.052, 17.312], [8.589, 8.778, 12.039], [8.238, 5.458, 16.516], [5.88, 7.549, 16.909], [2.883, 8.797, 21.01], [4.697, 5.878, 15.133], [4.539, 9.126, 19.204], [8.04, 3.789, 18.896], [4.815, 6.133, 16.682], [10.138, 10.153, 17.197], [1.549, 1.248, 12.871], [1.109, 1.681, 15.591], [10.129, 7.019, 13.783], [9.563, 1.959, 13.886], [4.022, 2.28, 17.712], [1.141, 6.851, 14.184], [5.787, 4.911, 17.388], [8.926, 4.204, 17.414], [0.371, 1.12, 14.165], [10.074, 9.018, 15.979], [4.72, 1.081, 19.281], [7.917, 8.998, 18.738]]}, "run_times": ["melt and quench of 2 cells with the learned potential PET-MAD, 64 runs (172 atoms): 4,335 to 5,712 s each on 4 vCPUs (AMD EPYC).", "r²SCAN relaxation, 128 runs (172 atoms): 114 to 1,247 s each on 16 vCPUs (AMD EPYC, Intel Xeon).", "HSE06 single point, 4 runs (172 atoms): 740 to 2,369 s each on 16 vCPUs (AMD EPYC, Intel Xeon)."]}